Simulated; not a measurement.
{"formula": "Tl3TaS4", "space_group": "I-43m", "property": "an insulator's band gap by Slater's half-occupation idea, a semilocal stand-in for GW", "method": {"name": "the DFT-1/2 method, starting from the crystal as relaxed in r²SCAN+rVV10", "program": "VASP 6.6.1; Quantum ESPRESSO 7.5 for the free atoms' tabulated potentials", "run_in": "PBEsol-1/2", "in_general": "Ferreira, Marques and Teles's method (2008) adds to PBEsol the change in an atom's potential on losing half an electron, cut off to give the widest gap. It is self-consistent, without spin–orbit coupling. Against Tran and Blaha's measured gaps (2017), ours average 0.3 eV too wide for 32 semiconductors (at worst 1.0), and too narrow for five wide-gap oxides (0.5), seven wide-gap halides (1.0), and copper(I) oxide and halides (0.9). Quantum ESPRESSO's atomic code gives that change in the potential, and VASP the levels. Our own scripts trim the change, add it to the PAW data, choose the shells and radii, and find the band edges.", "caveats": ["Its base functional and its rule for d shells were kept here partly because the alternatives overshot measured gaps further, and this crystal may have been among those compared."]}, "values": {"band_gap_in_PBEsol-1/2_in_eV": 3.59, "excess_of_the_least_direct_gap_over_the_band_gap_in_PBEsol-1/2_in_eV": 0}, "structure": {"cell": {"a": 7.652}, "sites": [["Tl", "6b", 0, 0.5, 0.5], ["Ta", "2a", 0, 0, 0], ["S", "8c", 0.1718, 0.1718, 0.1718]], "relaxed_in": "r²SCAN+rVV10", "starting_structure": "a measured one from the Crystallography Open Database"}, "notes_on_the_results": {"notes": ["Band gap in PBEsol-1/2, by VASP, on the structure that r²SCAN+rVV10 gave: 3.59 eV, direct, at N.", "In plain PBEsol, the valence top's projection on the atoms' orbitals is 72% S p and 23% Tl s. Tl 6s held at least a quarter of the top at a later stage, once another shell had been corrected. Half an electron was taken from each of S 3p and Tl 6s.", "The radii were scanned on a coarser k-mesh, where plain PBEsol gives a gap of 2.43 eV. Each shell was scanned with the other kept shells corrected. With S 3p's potential cut off at 1.46, 1.71 and 2.00 Å, the gap is 3.33, 3.60 and 3.48 eV, against 2.46 without it, so 1.76 Å was taken, at the peak of a curve through those. With Tl 6s's potential cut off at 1.27, 1.49 and 1.74 Å, the gap is 3.50, 3.60 and 3.47 eV, against 3.29 without it, so 1.48 Å was taken, at the peak of a curve through those.", "With the correction, the projection is 69% S p and 26% Tl s at the valence top, and 73% Ta d and 13% S p at the conduction bottom.", "Band gap in r²SCAN+rVV10 itself, by our DFT code in the ground state: 2.81 eV, indirect, from N to H."]}, "run_times": {"this_calculation": ["VASP, PBEsol-1/2 ground state and band-edge search, with the coarser runs that choose the correction (8 atoms, 4×4×4 k-mesh): 4.4 min on 16 vCPUs (AMD EPYC)."]}}